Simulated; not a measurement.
{"formula": "Ba2Sb2O2Se3", "space_group": "C2/m", "property": "Mössbauer parameters", "of": {"nucleus": "121Sb"}, "method": {"name": "r²SCAN+rVV10", "program": "dft", "known_error": "In our tests its isomer shifts missed 16 measured ones by 0.5 mm/s on average, and its quadrupole couplings missed 83 measured ones of various elements, three of them Sb's, by 10% in the median."}, "notes": ["The parameters are for atoms at rest. Velocities are for the γ ray of 37.13 keV. The coupling is eQVzz, for the ground level's tabulated quadrupole moment Q of −543 mb (Stone, IAEA, INDC(NDS)-0833, 2021).", "The isomer shift is against InSb, from the density at the nucleus by a straight line that is fitted to the measured shifts of 16 sites. In our tests that line put InSb itself at +0.47 mm/s, and not at zero. How well it ranks similar crystals hasn't been tested.", "Spin–orbit coupling is left out, which can move the gradients at and beside Sb. In our tests it moved some heavy elements' by next to nothing, and Bi's in Bi₂Se₃ by over half.", "The remaining notes are on the crystal's structure and ground state.", "Without spin–orbit coupling, a narrow gap in r²SCAN+rVV10 of a compound of Sb, Te, Hg or Tl can be too wide as well as too narrow."], "values": {"sites": {"Sb": {"isomer_shift_mm_per_s": -5.39, "quadrupole_coupling_mm_per_s": 10.45, "Vzz_1e21_V_per_m2": -23.8, "asymmetry": 0.02, "Vzz_axis": "towards a neighbouring O"}}}, "structure": {"cell": {"a": 13.799, "b": 4.124, "c": 9.844, "beta": 124.41}, "sites": [["Ba", "4i", 0.0937, 0, 0.3903], ["Sb", "4i", 0.3129, 0, 0.8584], ["O", "4i", 0.3152, 0, 0.662], ["Se", "2a", 0, 0, 0], ["Se", "4i", 0.3586, 0, 0.2843]], "relaxed_in": "r²SCAN+rVV10", "starting_structure": "a guess, made by putting other elements into another crystal's structure, and relaxing or resizing it with learned potentials"}, "ground_state": {"method": "r²SCAN+rVV10", "program": "dft", "energy_above_hull_meV_per_atom": 0, "magnetic_order": "none"}, "notes_on_the_results": {"notes": ["By Löwdin's projections, Sb's valence shell holds 1.80 s and 2.25 p electrons, of which the p orbital along the axis of Vzz holds 0.74 electrons, and the two across it 0.75 each on average. These counts move charge from anions to cations, so they compare only between sites with like neighbours, and to about 0.03 electron. In our tests an imbalance of under 0.2 electron followed the gradient poorly. In a few test crystals an s electron was worth about −19 mm/s of shift, and a p electron +1."]}, "run_times": {"this_property": ["r²SCAN+rVV10 single point with electric field gradients (9 atoms, 180 k-points): 25 s on 4 vCPUs (AMD EPYC).", "r²SCAN+rVV10 single point (9 atoms, 180 k-points): 26 s on 4 vCPUs (AMD EPYC).", "Together these used 3.4 vCPU-minutes."]}}